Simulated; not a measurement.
{"formula": "Ba3ScTi2O9", "space_group": "P-3m1", "property": "magnetocrystalline anisotropy and orbital moments", "method": {"name": "r²SCAN with spin–orbit coupling, by second variation with a local stand-in for r²SCAN's exchange–correlation kernel in the spins' response", "program": "dft", "known_error": "On 20 ferromagnetic metals in our tests, given their measured structures and orders, it had the measured easy direction for 15 and the anisotropy constant within a factor of two for 10, but another order can reverse its sign."}, "notes": ["These values belong to the calculated collinear order, which may well not be the real one, and another order would have others.", "The finest k-mesh has 1,944 points, with 116 empty bands and a smearing of 0.1 eV.", "An element's sites are numbered as they come in the structure.", "The remaining notes are on the crystal's structure and ground state.", "r²SCAN can give a metal moments that are too large, or that the real one lacks, and can choose the wrong order."], "caution": "The crystal's structure or ground state is in some doubt; see the notes after the results.", "structure": {"cell": {"a": 5.737, "c": 7.042}, "sites": [["Ba", "1a", 0, 0, 0], ["Ba", "2d", "1/3", "2/3", 0.3292], ["Sc", "1b", 0, 0, 0.5], ["Ti", "2d", "1/3", "2/3", 0.8257], ["O", "3e", 0.5, 0, 0], ["O", "6i", 0.1726, 0.8274, 0.6751]], "relaxed_in": "r²SCAN", "starting_structure": "a calculated one from the Alexandria database"}, "values": {"anisotropy_constant_MJ_per_m3": null}, "ground_state": {"method": "r²SCAN", "program": "dft", "energy_above_hull_meV_per_atom": 26, "magnetic_order": "ferromagnetic", "kind_of_order_is_decided_in_this_method": false}, "notes_on_the_results": {"notes": ["None of the figures below is given as a value, since it is an oxide or a halide that comes out as a metal, which is often false and then spoils the anisotropy.", "Spin–orbit coupling is added to the collinear state by second variation. In r²SCAN the spin moments within atomic spheres are Ti −0.03, O1 0.20, O2 0.08 μB. The net spin moment gives μ₀M = 0.06 T.", "The easy axis comes out as c. Spins at right angles to it, along a, cost 0.0121 meV per magnetic atom more, so K = 0.0291 MJ/m³, to within about 0.0101 from the k-points and their smearing.", "Orbital moments within atomic spheres, in second variation, with the spins along c and then along a, and positive where parallel to the atom's spin: O1 0.005 and 0.003 μB.", "The remaining notes are on the crystal's structure and ground state.", "The magnetic order is undecided, since the lowest states are too close to rank with confidence.", "The ground state's Fermi level lies about 0.2 eV below a gap of about 2.7 eV, with 1 hole between them for every 15 atoms. The crystal's carriers and moments are those of holes in its anions' p bands. A functional without exact exchange spreads such holes too far, and so can a hybrid on the same symmetric structure. A real crystal would probably trap them, on single anions or in bonds between two, and not be a magnetic metal."]}, "run_times": {"this_property": ["r²SCAN single point with force-theorem magnetic anisotropy, 2 runs (15 atoms, 243 k-points, spin-polarised): 34 s and 1.9 min (1,944-point k-mesh for the non-self-consistent bands) on 16 vCPUs (AMD EPYC).", "pymatgen, Ewald sums of magnetic dipoles: 1 s on 4 vCPUs (AMD EPYC).", "Together these used 40 vCPU-minutes."]}}